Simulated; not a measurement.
{"formula": "KTi2V3O12", "space_group": "R-3c", "property": "refractive index and optical absorption", "method": {"name": "r²SCAN by independent particles, moved to HSE06's gap, without excitons, local fields, phonons or spin–orbit coupling", "program": "dft", "known_error": "In our tests on 54 crystals with direct gaps over 1.2 eV, it missed the refractive index measured below the gap by 3% on average, while Abbe numbers were about a quarter too high, and absorption near the edge was often only half the measured."}, "notes": ["The onsets share the error of HSE06's gap. In our tests on 25 oxides of early transition metals to which it gave 2 to 4 eV, HSE06 missed the measured gap, mostly an edge of absorption, by 0.4 eV on average, and was usually too wide.", "Coordinates of k are in the reciprocal axes of the conventional cell.", "The remaining notes are on the crystal's structure and ground state.", "In our tests on thirteen oxides of pentavalent V, the gap in r²SCAN was from 13% narrower than the measured one to 30% wider, and more often wider."], "structure": {"cell": {"a": 8.931, "c": 23.778}, "sites": [["K", "6b", 0, 0, 0], ["Ti", "12c", 0, 0, 0.1456], ["V", "18e", 0.2808, 0, 0.25], ["O", "36f", 0.0299, 0.1872, 0.9039], ["O", "36f", 0.0429, 0.1955, 0.1925]], "relaxed_in": "r²SCAN", "starting_structure": "a guess, made by putting other elements into another crystal's structure, and relaxing or resizing it with learned potentials"}, "values": {"refractive_index_at_long_wavelengths": 2.09, "electronic_permittivity": 4.36, "refractive_index_at_589_nm": 2.18, "refractive_index_at_589_nm_by_polarisation": {"across c": 2.18, "along c": 2.19}, "birefringence_at_long_wavelengths": 0.014, "birefringence_at_589_nm": 0.012, "abbe_number": 15, "onset_of_direct_absorption_at_1_per_μm_eV": 3.81, "onset_above_band_gap_eV": 0.25, "onset_of_direct_absorption_at_10_per_μm_eV": 4.25, "direct_absorption_at_589_nm_per_μm": 0, "efficiency_of_an_ideal_solar_cell_0.5_μm_thick_by_direct_absorption_percent": 0.3}, "ground_state": {"method": "r²SCAN", "program": "dft", "energy_above_hull_meV_per_atom": 0, "magnetic_order": "none"}, "notes_on_the_results": {"notes": ["Every transition is moved up by 1.08 eV, which makes the least direct gap 3.74 eV, as in HSE06. The band gap in HSE06 is 3.56 eV, and without phonons nothing is absorbed between the two.", "The transition across r²SCAN's least direct gap, at a point near k = (0.17, 0.17, 0), is weak: its Kane energy 2|p|²/m is 0.04 eV, as a mean over polarisations (0.03 across c and 0.05 along c). The first transition at that point whose mean Kane energy is 1 eV or more lies 0.87 eV higher.", "The polarisations' onsets lie close together: their spread, from where one reaches 1 per μm to where all do, is 0.04 eV.", "Up to 11 eV, the mean ε₂, smoothed by 0.1 eV, has peaks of 7.5 at 5.2 eV and 4.0 at 9.0 eV."]}, "run_times": {"this_property": ["HSE06 single point with band energies (36 atoms, 16 k-points, bands at 3 k-points): 89 s on 16 vCPUs (Intel Xeon).", "r²SCAN single point with independent-particle optics (36 atoms, 50 k-points, 308 bands, k·p interpolation between the k-points): 3.6 min on 4 vCPUs (Intel Xeon).", "r²SCAN single point with independent-particle optics (36 atoms, 50 k-points, 1 k-point for the optics, 108 empty bands): 16 s on 16 vCPUs (Intel Xeon).", "Together these used 42 vCPU-minutes."]}}